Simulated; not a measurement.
{"formula": "NaInTe2", "space_group": "I4/mcm", "property": "relaxed structure and ground state", "method": {"name": "PBE0", "program": "dft", "in_general": "The crystal is relaxed with density functional theory in a plane-wave PAW code, using PBE0, a hybrid functional with a quarter of exact exchange, with spin. DFT starts from a learned potential's guess (PET-MAD or PET-OMat) where that lies near the starting structure, and from the starting structure too where the guess goes far. A few collinear magnetic orders are tried wherever a moment survives, and the relaxation keeps the starting symmetry unless such an order lowers it. All this is at 0 K, for perfectly ordered crystals, without zero-point energy, spin–orbit coupling, a Hubbard U or long-range dispersion forces. Here r²SCAN relaxes each crystal first and searches its magnetic orders. PBE0 then relaxes it again on a coarser k-mesh, and its energy is corrected to the usual mesh by the change that r²SCAN shows between the two. In HSE06, where we tested it, that leaves an error of about 2 meV per atom in an insulator, and up to 20 in a metal. Where both functionals give a crystal no moments and a gap of over 0.15 eV, and r²SCAN shows that the coarser mesh displaces its structure, that is corrected in the same way.", "caveats": ["Spin–orbit coupling, which is left out, may narrow this gap. In our tests on 257 tellurides, pooled over methods from PBE and r²SCAN to hybrids and G₀W₀, it took 0.2 eV off the gap in the median, and up to 0.6."]}, "values": {"volume_Å3_per_atom": 31.56, "density_g_per_cm3": 5.17, "formation_energy_eV_per_atom": -0.728, "band_gap_eV": 2.05, "least_direct_gap_eV": 2.24, "magnetic_order": "none"}, "structure": {"cell": {"a": 8.355, "c": 7.235}, "sites": [["Na", "4a", 0, 0, 0.25], ["In", "4b", 0, 0.5, 0.25], ["Te", "8h", 0.1825, 0.6825, 0]], "relaxed_in": "PBE0", "starting_structure": "a measured one from the Crystallography Open Database", "before_relaxation": {"space_group": "I4/mcm", "cell": {"a": 8.33, "c": 7.27}, "sites": [["Na", "4a", 0, 0, 0.25], ["In", "4b", 0, 0.5, 0.25], ["Te", "8h", 0.18, 0.68, 0]]}}, "measured": ["Measured at an unlisted temperature: a = 8.330 Å and c = 7.270 Å (Zeitschrift für Naturforschung B 27, 1308, 1972; COD 7222839). The relaxed volume is 0.1% larger. In the measured cell, the relaxed fractional coordinates put every atom within 0.03 Å of its measured place."], "notes_on_the_results": {"notes": ["Relaxed NaInTe₂: space group I4/mcm, 8 atoms in the primitive cell, 31.56 Å³ per atom, 5.17 g/cm³", "Neighbours: Na has 8 Te at 3.55 Å. In has 4 Te at 2.81 Å [InTe₄ tetrahedron, angles 100 to 114°]. Te has 2 In at 2.81 Å (80° apart) and 4 Na at 3.55 Å. The shortest Na–Na distance is 3.62 Å and In–In 3.62 Å.", "Formation energy: −0.728 eV per atom, from bcc Na (space group Im-3m), tetragonal In (space group I4/mmm) and trigonal Te (space group P3_121).", "Magnetism: no moments.", "r²SCAN had relaxed the crystal to 31.83 Å³ per atom.", "Band gap (PBE0): 2.05 eV, indirect, from a point near k = (0.22, 0.22, 0) to the zone-boundary point k = (1, 0, 0). The least direct gap is 2.24 eV, at the zone-boundary point k = (1, 0, 0). Spin–orbit coupling, which is left out, may narrow this gap. In our tests on 257 tellurides, pooled over methods from PBE and r²SCAN to hybrids and G₀W₀, it took 0.2 eV off the gap in the median, and up to 0.6. On this structure r²SCAN's gap is 1.04 eV, and its least direct gap is 1.19 eV. Here k is in the reciprocal axes of the conventional cell."]}, "run_times": {"this_calculation": ["r²SCAN single point, 3 runs (8 atoms): from 6 s (32 k-points, spin-polarised) to 12 s (6×6×6 k-mesh) on 4 vCPUs (AMD EPYC), summing to 24 s.", "r²SCAN relaxation (8 atoms, 32 k-points, 6 steps): 9 s on 4 vCPUs (AMD EPYC).", "r²SCAN relaxation (8 atoms, 192 k-points, 4 steps): 6 s on 16 vCPUs (AMD EPYC).", "PBE0 relaxation (8 atoms, 3×3×3 k-mesh, 4 steps): 24 s on 16 vCPUs (AMD EPYC).", "r²SCAN single point with band energies, 2 runs (8 atoms, 32 k-points): 5 s (bands at 21 k-points) and 7 s (bands at 35 k-points) on 4 vCPUs (AMD EPYC).", "PBE0 single point with band energies (8 atoms, 4×4×4 k-mesh, bands at 6 k-points): 42 s on 16 vCPUs (Intel Xeon).", "Together these used 22 vCPU-minutes."]}}